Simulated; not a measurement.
{"formula": "Rb4MgBr6", "space_group": "R-3c", "property": "Bader charges", "method": {"name": "r²SCAN+rVV10, with Bader's analysis of the density", "program": "our DFT code", "known_error": "In our tests on over 100 crystals, our DFT code's and VASP's mean charges of an element differed by 0.01 e in the median, and by about 0.3 e at most, in perchlorates, where our DFT code's match a calculation with all the electrons."}, "notes": ["A Bader charge is not an oxidation state: in a salt it's usually smaller, and in an alloy it also counts how the atoms share the space.", "Our own script averages the atoms' charges, and gives any maximum of the density on a bond between two like atoms of a non-metal or metalloid to those atoms.", "The remaining notes are on the crystal's structure and ground state.", "The gap of a halide in r²SCAN+rVV10 is typically 25 to 35% too narrow, by our tests."], "structure": {"cell": {"a": 12.833, "c": 16.159}, "sites": [["Rb", "6a", 0, 0, 0.25], ["Rb", "18e", 0.3724, 0, 0.25], ["Mg", "6b", 0, 0, 0], ["Br", "36f", 0.0273, 0.1852, 0.4031]], "relaxed_in": "r²SCAN+rVV10", "starting_structure": "a calculated one from the Alexandria database"}, "values": {"mean_charges_e": {"Rb": 0.84, "Mg": 1.72, "Br": -0.85}, "mean_basin_volumes_Å3": {"Rb": 28.4, "Mg": 6.1, "Br": 41.7}}, "ground_state": {"method": "r²SCAN+rVV10", "program": "our DFT code", "energy_above_hull_meV_per_atom": 0, "magnetic_order": "none"}, "notes_on_the_results": {"notes": ["The basins leave out 4% of the cell, where the density is under 0.001 electrons per bohr³."]}, "run_times": {"this_property": ["Our DFT code, r²SCAN+rVV10 single point with Bader charges (22 atoms, 54 k-points): 17 s on 16 vCPUs (Intel Xeon)."]}}